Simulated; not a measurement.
{"formula": "CsLiAm2O4", "space_group": "Cmcm", "property": "electric field gradients and quadrupole couplings", "method": {"name": "r²SCAN", "program": "dft", "known_error": "In our tests on 74 crystals, none a known magnet or with a U, 83 quadrupole couplings lay typically 10% from the measured ones, but small ones can be far off, and in four salts with nearly degenerate d orbitals Fe's Mössbauer splittings were mostly 1.6 to 3 times too large."}, "notes": ["The gradients are for atoms at rest. Vzz is the tensor's principal value of largest size. A coupling is the size of eQVzz/h, for the isotope's tabulated quadrupole moment Q (Stone, IAEA, INDC(NDS)-0833, 2021). A site's number counts its element's sites in the structure's order.", "Spin–orbit coupling is left out, which can move the gradients at and beside Am. In our tests it moved some heavy elements' by next to nothing, and Bi's in Bi₂Se₃ by over half.", "The gradients are those of the magnetic state, whose order, uneven filling of the orbitals or slight distortion can give a site a gradient or an asymmetry that the structure's symmetry forbids. Where it makes a site's atoms differ, the largest is given. An NQR line leaves out the hyperfine field of that order, which would split it.", "The remaining notes are on the crystal's structure and ground state.", "Nearly all the compounds of Am from which the hull is built are copies of like elements' compounds, so a missing competing phase is likelier than usual.", "A partly filled 5f shell has several states in r²SCAN, and a calculation can end in one that is up to 0.1 eV per atom above the lowest, with another gap and another ranking of the magnetic orders. In our tests against measurement, r²SCAN bound trivalent americium too weakly, by about 0.8 eV for each Am atom, and tetravalent by 0.4. So it can make americium divalent where it really isn't.", "The ground state's moments on americium are the spins alone, without the orbital moments that spin–orbit coupling brings. In trivalent americium, the usual kind, the orbital moment cancels the spin, so americium may really have no moment.", "r²SCAN can give a metal moments that are too large, or that the real one lacks, and can choose the wrong order."], "caution": "Some of these results are doubtful; see the notes after them.", "values": {"sites": {"Cs": {"Vzz_1e21_V_per_m2": 9.67, "asymmetry": 0.62, "isotope": "133Cs", "quadrupole_coupling_size_MHz": 0.802, "highest_NQR_line_MHz": 0.165}, "Li": {"Vzz_1e21_V_per_m2": 0.22, "asymmetry": 0.42, "Vzz_axis": "along b", "isotope": "7Li", "quadrupole_coupling_size_MHz": 0.213, "highest_NQR_line_MHz": 0.109}, "Am": {"Vzz_1e21_V_per_m2": null}, "O1": {"Vzz_1e21_V_per_m2": 1.03, "asymmetry": 0.97, "isotope": "17O", "quadrupole_coupling_size_MHz": 0.639, "highest_NQR_line_MHz": 0.17}, "O2": {"Vzz_1e21_V_per_m2": -1.12, "asymmetry": 0.58, "isotope": "17O", "quadrupole_coupling_size_MHz": 0.696, "highest_NQR_line_MHz": 0.197}, "O3": {"Vzz_1e21_V_per_m2": -1.44, "asymmetry": 0.1, "isotope": "17O", "quadrupole_coupling_size_MHz": 0.892, "highest_NQR_line_MHz": 0.267}}}, "structure": {"cell": {"a": 3.612, "b": 12.193, "c": 11.903}, "sites": [["Cs", "4c", 0, 0.1008, 0.25], ["Li", "4c", 0, 0.821, 0.25], ["Am", "8f", 0, 0.3684, 0.0556], ["O", "4a", 0, 0, 0], ["O", "4c", 0, 0.3884, 0.25], ["O", "8f", 0, 0.241, 0.5974]], "relaxed_in": "r²SCAN", "starting_structure": "a guess, made by putting other elements into another crystal's structure, with its cell estimated from like compounds, by learned potentials and a fit to DFT's volumes"}, "ground_state": {"method": "r²SCAN", "program": "dft", "energy_above_hull_meV_per_atom": 0, "magnetic_order": "ferromagnetic"}, "notes_on_the_results": {"notes": ["In 10²¹ V/m², Vzz comes out as +20.2 (asymmetry 0.97) at Am. That isn't given as a value, since the f shell may be partly filled, and this calculation can't be relied on for which of its orbitals are filled.", "At Cs, O1, O2 and O3, a coarser mesh of k-points may change the gradient by up to a quarter, or by 0.04 × 10²¹ V/m² where it is small.", "Where the asymmetry is near 1, Vzz's sign and axis say little.", "The remaining notes are on the crystal's structure and ground state.", "r²SCAN puts the filled 5f levels of americium too high and the empty ones too low, which can close a gap, and then makes its magnetic order unreliable. Such salts are usually insulators, so the real crystal may well have a gap.", "Spin–orbit coupling takes the ground state's density of states at the Fermi level from 0.24 to 0.29 per eV per atom."]}, "run_times": {"this_property": ["r²SCAN single point with electric field gradients, 2 runs (16 atoms, spin-polarised): 26 s (324 k-points) and 1.9 min (768 k-points) on 16 vCPUs."]}}